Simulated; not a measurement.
{"formula": "Mg3Al2Si3O12", "space_group": "Ia-3d", "property": "relaxed structure and ground state", "method": {"name": "vdW-DF-cx", "program": "VASP 6.6.1", "in_general": "The crystal is relaxed with density functional theory in VASP, a plane-wave PAW code, using vdW-DF-cx, a nonlocal van der Waals functional, with spin. DFT starts from a learned potential's guess (PET-MAD or PET-OMat) where that lies near the starting structure, and from the starting structure too where the guess goes far. A few collinear magnetic orders are tried wherever a moment survives, and the relaxation keeps the starting symmetry unless such an order lowers it. All this is at 0 K, for perfectly ordered crystals, without zero-point energy, spin–orbit coupling or a Hubbard U. VASP gives the energies, forces and stresses, and our own optimiser moves the atoms and the cell, with the stress corrected for the finite cutoff."}, "values": {"volume_Å3_per_atom": 9.5, "density_g_per_cm3": 3.52, "formation_energy_eV_per_atom": -2.979, "band_gap_eV": 5.15, "least_direct_gap_eV": 5.21, "magnetic_order": "none"}, "structure": {"cell": {"a": 11.498}, "sites": [["Mg", "24c", 0.125, 0, 0.25], ["Al", "16a", 0, 0, 0], ["Si", "24d", 0.375, 0, 0.25], ["O", "96h", 0.0327, 0.5514, 0.3468]], "relaxed_in": "vdW-DF-cx", "starting_structure": "a measured one from the Crystallography Open Database", "before_relaxation": {"space_group": "Ia-3d", "cell": {"a": 11.454}, "sites": [["Mg", "24c", 0.125, 0, 0.25], ["Al", "16a", 0, 0, 0], ["Si", "24d", 0.375, 0, 0.25], ["O", "96h", 0.0329, 0.5503, 0.3467]]}}, "measured": ["Measured at 300 K: a = 11.454 Å (Pavese et al., American Mineralogist 80, 457, 1995; COD 9001685). The relaxed volume is 1.2% larger. In the measured cell, the relaxed fractional coordinates put every atom within 0.02 Å of its measured place."], "notes_on_the_results": {"notes": ["Relaxed Mg₃Al₂Si₃O₁₂: space group Ia-3d, 80 atoms in the primitive cell, 9.50 Å³ per atom, 3.52 g/cm³", "Neighbours: Mg has 8 O (4 at 2.21 and 4 at 2.34 Å). Al has 6 O at 1.90 Å [AlO₆ octahedron]. Si has 4 O at 1.65 Å [SiO₄ tetrahedron, angles 100 to 114°]. O has 1 Si at 1.65 Å, 1 Al at 1.90 Å (Si–O–Al 130°) and 2 Mg at 2.21 and 2.34 Å. The shortest Mg–Si distance is 2.87 Å, Mg–Al 3.21 Å, Al–Si 3.21 Å, Mg–Mg 3.52 Å and Si–Si 3.52 Å.", "Formation energy: −2.979 eV per atom, from hcp Mg (space group P6_3/mmc), fcc Al (space group Fm-3m), Si (space group Fd-3m) and O₂ molecules.", "Magnetism: no moments survive from a start with parallel spins.", "Band gap (vdW-DF-cx): 5.15 eV, indirect, from H to Γ. The least direct gap is 5.21 eV, at Γ."]}, "run_times": {"this_calculation": ["The learned potential PET-MAD, first guess at the structure, which DFT may not use (80 atoms): 13 s on 4 vCPUs (Intel Xeon).", "VASP, vdW-DF-cx single point, 2 runs (80 atoms): 4.5 min (3×3×3 k-mesh) and 5.9 min (2×2×2 k-mesh, spin-polarised, light settings) on 32 vCPUs (AMD EPYC).", "The learned potential PET-OMat, finite-difference Hessian to precondition DFT's relaxation (80 atoms): 15 s on 4 vCPUs (AMD EPYC).", "VASP, vdW-DF-cx relaxation (80 atoms, 2×2×2 k-mesh, 3 steps): 6.5 min on 32 vCPUs (Intel Xeon).", "VASP, vdW-DF-cx single point with band energies (80 atoms, 3×3×3 k-mesh, bands at 34 k-points): 18 min on 32 vCPUs (Intel Xeon).", "Together these used 19 vCPU-hours."]}}